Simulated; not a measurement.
{"formula": "Zr2Ag", "space_group": "P4/nmm", "property": "orbital make-up of the electronic states", "method": {"name": "r²SCAN, with Löwdin's projections of the states", "program": "our DFT code", "known_error": "In our tests on 61 crystals, our DFT code and VASP agreed within 0.05 eV on a centre and 1 point on a share nine times in ten, but another choice of orbitals often changes a share by 10 to 60% of itself, and typically moves a centre by 0.1 eV, or by 0.3 for an early metal's d and 0.7 for a metal's p."}, "notes": ["Our DFT code projects the states on free atoms' orbitals, made orthogonal by Löwdin's method, and our own script averages over energy, so counts and shares are approximate.", "A shell's centre is the mean energy of the middle 80% of its filled states, over all its element's atoms, and its marks are the means around their 10% and 90% points. Its count includes its share of the bonds, so a formally empty shell has one too.", "Energies are from the Fermi level, and states are counted down to −12 eV, or −17 for Zr 4d. A shell may have gaps between its marks, so its centre is a mean and needn't be a level. Weight in a distant band can pull a mark far out, and the centre too.", "Densities of states are of both spins, and are converged to about 5%, except beside narrow peaks and in dips. Those at the Fermi level are averaged over about 0.1 eV, so beside a steep edge they take in its tail.", "The rest of the states lies in shells that aren't named, such as most elements' outer s, or in no orbital, as between the atoms. Most metals' empty p shells aren't projected on, so their neighbours' counts and shares take in part of that weight."], "values": {"filled_shells": {"Zr 4d": {"electrons_per_atom": 3.1, "centre_eV": -1.42, "lower_mark_eV": -3.4, "upper_mark_eV": -0.3}, "Ag 4d": {"electrons_per_atom": 9.7, "centre_eV": -5.42, "lower_mark_eV": -6.3, "upper_mark_eV": -4.4}}, "states_at_the_fermi_level_per_eV_per_atom": 1.03, "mean_states_per_eV_per_atom_in_ranges_from_the_fermi_level": {"−1.5 to 0 eV": 0.94, "−0.3 to 0 eV": 0.91, "0 to 0.3 eV": 1.15, "0 to 1.5 eV": 0.97}, "shares_at_the_fermi_level_percent": {"Zr 4d": 79, "Ag 4d": 1, "the rest": 20}, "states_at_the_fermi_level_per_eV_per_atom_of_its_element": {"Zr 4d": 1.22, "Ag 4d": 0.04}}, "structure": {"origin_choice": 2, "cell": {"a": 3.398, "c": 10.984}, "sites": [["Zr", "2c", 0.25, 0.25, 0.0964], ["Zr", "2c", 0.25, 0.25, 0.7217], ["Ag", "2c", 0.25, 0.25, 0.431]], "relaxed_in": "r²SCAN", "starting_structure": "a calculated one from the Alexandria database"}, "ground_state": {"method": "r²SCAN", "program": "our DFT code", "energy_above_hull_meV_per_atom": 65, "magnetic_order": "none"}, "notes_on_the_results": {"notes": ["Within 1.5 eV of the Fermi level the density of states, per eV and atom and averaged over about 0.1 eV, is highest (1.43) at +1.35 eV. Within 1.5 eV of the Fermi level it is lowest (0.58) at +0.80 eV.", "The remaining notes are on the crystal's structure and ground state.", "The crystal lies 65 meV per atom above another structure of this formula, a measured one (COD 1509570) in space group I4/mmm."]}, "run_times": {"this_property": ["Our DFT code, r²SCAN single point with density of states (6 atoms, 484 k-points, 2,166-point k-mesh for the density of states): 43 s on 4 vCPUs (Intel Xeon)."]}}